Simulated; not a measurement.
{"property": "binding of a point defect to a dislocation", "host": "GaAs", "host_structure": "zinc-blende", "dislocation": "perfect 60° dislocation", "burgers_vector": "1/2⟨110⟩, 4.01 Å long", "line": "⟨110⟩", "glide_plane": "{111}", "core": "Ga core", "form": "glide set, with a 5/7 ring and a single period (rings as seen along the line)", "defect": "interstitial O", "series": ["Interstitials at the perfect 60° dislocation (Ga core) in GaAs, by defect", "Interstitial O at the dislocations of GaAs, by dislocation"], "definition": "The defect's energy in the perfect crystal less that at its best place found at the core, each over the same cell without it, so that a positive value means attraction. The defect is defined by the atoms added and removed, and may take any shape. The main value has the Fermi level at the middle of each method's own gap, and on each side the charge that HSE06 makes stable there, among those found. The cores' own bands keep their filling.", "cell": "A periodic cell of 576 atoms, 16.0 Å long along the line, has two straight dislocations of opposite sign. Each lies 20 Å from the nearest other, and the cell was strained to cancel its mean stress, except along the line. They were begun undissociated, and the cell is too small for widely split partials. The two cores are chemically unlike, and can carry opposite charges, which shifts each one's electrostatic potential. One dislocation takes the defect.", "method": "Plane-wave PAW DFT in our DFT code, at 0 K, with no vibrations or spin–orbit coupling. Every run has a cutoff of 330 eV (the middle of its fade, and below the program's default for many elements), with our DFT code's larger frozen core for As, and Gaussian smearing of 0.01 eV. r²SCAN relaxed the structures, at its own lattice. The values in HSE06 and a dielectric-dependent r²SCAN hybrid (8.6% exact exchange, which is 1/ε∞ in r²SCAN) are single points on those. Each supercell's energy follows our DFT code's search for lower electronic states, magnetic ones included. The reference is a perfect supercell of 576 atoms with the same length along the line. Forces are under 0.02 eV/Å, at the k-point (¼, ¼, ¼). Charged cells have Kumagai and Oba's correction, with r²SCAN's static permittivity (a mean of 13.7), and the two cells are aligned by the potential at the atoms farthest from the cores. A charge counts only where our own test finds its carriers bound to the defect, and not spread through the cell or along a core. A carrier that only a hybrid's own relaxation would trap is missed.", "search": "At the core the learned potential PET-MAD made 96 relaxations, from unlike hollows and other places and from random leaps. At each charge of the main search another learned potential relaxed 76 starts. In 40 more in all, the interstitial had changed places with a near atom. DFT relaxed 6 structures: the lowest of those, and at other charges its own lowest and some with a bond opened. The perfect crystal was searched likewise, with 6 in DFT.", "known_errors": "This kind of calculation missed its small check against measurements. In Si, r²SCAN binds neutral O 44% and neutral B 90% more strongly than measured, and neutral Au 53% more weakly, though measurements average over sites. A weaker check of sites, mostly against images of nitride alloys, passed with 9 of 10: in eight cases in GaN, AlN and diamond (four from one experiment) r²SCAN puts the solute on the observed side of the core, as its size alone would, and in GaN it picks the dislocation that gathers more Al, but not the one that gathers more Mg. Binding energies in other hosts, and the charge levels, are unchecked. In 15 repeats, a cell with 1.8 times the atoms changed r²SCAN's binding by 0.025 eV (3%) on average, and by up to 0.08 eV (20%) for a charged dopant in GaAs. In 5, a longer line changed it by 0.016 eV (1%) on average. In 29 random cases, two searches from different seeds, one twice as wide and neither with exchanges of atoms, gave main values within 0.05 eV in 25. For a vacancy and an interstitial in SiC they differed by 0.6 and 0.7 eV (19 and 66%). In 6 cases the energy at some charge differed by over 0.1 eV, so the other charges and the levels are less sure. On 67 bindings in 14 semiconductors, r²SCAN in VASP differed by 0.024 eV (2%) on average, and at most by 0.18 eV (43%), for Cu in InP. That leaves out five in which VASP ended in another spin state, and those in which it gave no value. In 58 tests of r²SCAN, PBEsol and RPBE on small cells, these settings gave forces within 0.5% of those at 600 eV with the default cores.", "charge": {"at_the_core": 0, "in_the_perfect_crystal": 0}, "binding_energy_eV": {"r²SCAN": 2.3, "HSE06": 2.27, "dielectric-dependent r²SCAN hybrid": 2.34}, "agreement": "All find attraction. They span 0.07 eV, or 3% of their mean size.", "by_charge": {"+2": {"r²SCAN at the core": "leaves holes in a band", "r²SCAN in the perfect crystal": "leaves holes in a band"}, "0": {"r²SCAN at the core": "3 Ga at 1.83–2.01 Å, 0.0 μB", "r²SCAN in the perfect crystal": "1 As + 1 Ga at 1.75–1.81 Å, 0.0 μB", "binding_eV": {"r²SCAN": 2.3, "HSE06": 2.27}}, "−1": {"r²SCAN at the core": "leaves electrons in a band", "r²SCAN in the perfect crystal": "not calculated"}, "−2": {"r²SCAN at the core": "leaves electrons in a band", "r²SCAN in the perfect crystal": "4 Ga at 2.05–2.06 Å, 0.0 μB"}}, "charge_levels": {"about": "Transitions between the charges that count, in eV above the perfect crystal's valence edge, so with no shallow, hydrogen-like ones. HSE06 has only the charges that r²SCAN makes stable, or nearly so, in or near its gap, at the core or in the crystal. The core's are given only within the window in which the clean core stays neutral, as judged by the clean array's bands and by opening or forming a bond to trap two carriers, with like trials of one.", "r²SCAN": {"crystal's_gap": 0.96, "in_the_perfect_crystal": "none found", "window": [0.16, 0.72], "at_the_core": "none found", "binding_eV_with_the_Fermi_level_at_the_window's_ends": [2.3, 2.3]}, "HSE06": {"crystal's_gap": 1.36, "in_the_perfect_crystal": {"0/−2": 1.26}, "window": [0.17, 1.08], "at_the_core": "none found", "binding_eV_with_the_Fermi_level_at_the_window's_ends": [2.27, 2.27]}}, "by_place": {"about": "r²SCAN's binding at each unlike place that it relaxed, with the charge 0 there and in the perfect crystal.", "columns": ["x from the core's middle (Å)", "y", "the clean site's volume (% over the crystal's)", "nearest atoms", "binding (eV)"], "rows": [[0.5, 0.6, 4.9, "3 Ga at 1.83–2.01 Å", 2.3], [0.9, -2.4, 8.1, "1 As + 1 Ga at 1.77–1.84 Å", 1.2], [-0.4, -2.4, 10.0, "1 As + 1 Ga at 1.76–1.84 Å", 0.97]]}, "structures_in_r²SCAN": {"about": "Of the main states. Atoms are given in Å from the guest, with z along the line, and at the core y normal to {111}. The crystal's nearest neighbours are 2.45 Å apart. An interstitial's clean site is the six nearest atoms of the clean cell. A Löwdin charge depends on its basis, and suits only a comparison of the two places.", "clean_core": {"period_ang": 4.01, "in_8.02_ang_of_line": {"rings_of_3_4_5_or_7_atoms": {"5": 2, "7": 6}, "atoms_without_their_four_usual_neighbours": {"Ga bonded to 2 As and 1 Ga": 2, "Ga bonded to 3 As and 1 Ga": 2}}, "shortest_and_longest_bonds_ang": {"Ga–As": [2.38, 2.65], "Ga–Ga": [2.42, 2.42]}, "least_and_greatest_bond_angle_deg": [93, 143]}, "at_the_core": {"ang_from_the_core's_middle": 0.8, "side": "the extra half-plane's (compressed)", "clean_site's_Voronoi_volume_percent_over_the_crystal's": 4.9, "electron's_potential_energy_at_the_clean_site_over_the_far_atoms'_eV": -0.05, "nearest_atoms": "3 Ga at 1.83–2.01 Å", "host_atoms_that_moved_over_0.3_bonds": 0, "Lowdin_charge_e": -0.69, "moment_added_to_the_cell_muB": 0.0, "atoms": ["O 0.00 0.00 0.00", "Ga -1.07 0.45 -1.42", "Ga 1.85 0.15 -0.47", "Ga -0.51 0.26 1.93", "As 2.83 -0.97 1.38", "As -1.05 2.62 1.76", "As 2.24 2.55 -0.42", "As -2.82 -1.03 -1.76", "As -2.61 -0.89 2.24", "Ga 1.57 0.13 3.21", "As -1.01 2.66 -2.24", "As 2.46 -0.86 -2.66", "Ga -3.94 -0.11 0.26", "Ga 1.19 3.45 1.61", "Ga 2.01 -3.32 1.04", "Ga -2.19 3.41 -0.19", "As -0.57 -4.00 0.74", "Ga -1.97 -3.40 -1.34", "Ga 1.27 3.39 -2.43"]}, "in_the_perfect_crystal": {"nearest_atoms": "1 As + 1 Ga at 1.75–1.81 Å", "host_atoms_that_moved_over_0.3_bonds": 0, "Lowdin_charge_e": -0.73, "moment_added_to_the_cell_muB": 0.0, "relaxation_volume_from_the_cell's_pressure_ang3": 13.2, "atoms": ["O 0.00 0.00 0.00", "As 1.16 -0.89 -0.96", "Ga -0.40 0.22 1.75", "Ga -0.15 0.04 -2.79", "As -0.24 2.64 1.59", "As -2.62 -0.75 1.58", "Ga 3.38 0.07 -0.59", "Ga 0.99 -3.29 -0.58", "As -0.18 2.48 -2.53", "Ga -1.33 3.30 -0.50", "As -2.46 -0.75 -2.53", "Ga -3.62 0.07 -0.51", "As 0.98 -0.76 3.47", "As 3.26 2.51 -0.53", "Ga 2.11 3.34 1.49", "As -1.35 -4.01 -0.53", "Ga -2.51 -3.20 1.49"]}}, "run_times": ["r²SCAN relaxation of the host alone in the dipole's cell, with a search for lower electronic states, in our DFT code (576 atoms): 45 s on one H200.", "a search of a defect's sites and shapes, with the learned potential PET-MAD, 2 runs (576 atoms): 313 to 715 s each on 16 vCPUs (AMD EPYC).", "r²SCAN relaxation of the defect in the dipole's cell, with a search for lower electronic states, in our DFT code, 6 runs (577 atoms): 51 to 97 s each on one H100.", "relaxations with a learned potential, and not DFT, 10 runs (577 atoms): 6 to 23 s each on one shared H100.", "HSE06 single point of the defect in the dipole's cell, with a search for lower electronic states, in our DFT code (577 atoms): 114 s on one H100.", "HSE06 single point of the host alone in the dipole's cell, with a search for lower electronic states, in our DFT code (576 atoms): 92 s on one H200.", "r²SCAN relaxation of carriers that the clean core traps, in the dipole's cell, with a search for lower electronic states, in our DFT code, 5 runs (576 atoms): 67 to 129 s each on one H100.", "r²SCAN relaxation of carriers that the clean core traps, in the dipole's cell, with a search for lower electronic states, in our DFT code (576 atoms): 73 s on one H200.", "dielectric-dependent r²SCAN hybrid single point of the defect in the dipole's cell, with a search for lower electronic states, in our DFT code (577 atoms): 136 s on one H100.", "dielectric-dependent r²SCAN hybrid single point of the host alone in the dipole's cell, with a search for lower electronic states, in our DFT code (576 atoms): 111 s on one H200.", "r²SCAN relaxation of the host alone in the perfect supercell, with a search for lower electronic states, in our DFT code (576 atoms): 41 s on one H100.", "r²SCAN relaxation of the defect in the perfect supercell, with a search for lower electronic states, in our DFT code, 6 runs (577 atoms): 47 to 52 s each on one H100.", "HSE06 single point of the defect in the perfect supercell, with a search for lower electronic states, in our DFT code, 2 runs (577 atoms): 106 to 123 s each on one H100.", "HSE06 single point of the host alone in the perfect supercell, with a search for lower electronic states, in our DFT code (576 atoms): 87 s on one H200.", "dielectric-dependent r²SCAN hybrid single point of the defect in the perfect supercell, with a search for lower electronic states, in our DFT code (577 atoms): 141 s on one H100.", "dielectric-dependent r²SCAN hybrid single point of the host alone in the perfect supercell, with a search for lower electronic states, in our DFT code (576 atoms): 114 s on one H200."]}